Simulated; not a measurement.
{"formula": "Li4CrO4", "space_group": "Cmcm", "property": "magnetic ground state among collinear orders", "method": {"name": "r²SCAN+U (U = 1 eV on Cr)", "program": "dft", "known_error": "On oxides and halides with a U in our tests, it told rightly whether a magnet has a net moment or is an antiferromagnet in 158 of 184, missed measured ordered moments by 0.3 μB on average, and gave an order to 10 of 11 that really have none. Its competing phases and elements may have used any of our builds. Put on one zero, their energies agreed within 0.13 meV per atom in nine of ten, but about one magnetic run in fifty ended in another state."}, "notes": ["The moments are spins alone, and a site's is that within a sphere whose radius is about 0.4 of its atom's shortest bond.", "In our tests on oxides, the gap in r²SCAN with a U missed measured ones by 0.5 eV on average, and was about as often too wide as too narrow."], "caution": "Some of these results are doubtful; see the notes after them.", "values": {"magnetic_order": "ferromagnetic", "kind_of_order_is_decided_in_this_method": false, "net_moment_μB_per_formula_unit": 2.0, "magnetisation_T": 0.27, "site_moments_μB": {"Cr": 1.54}, "list_of_orders": [{"order": "spins opposed in all of the Cr–Cr pairs at 3.83 Å, half at 5.11 Å and half at 5.35 Å", "energy_meV_per_magnetic_atom": -0.3}, {"order": "spins opposed in all of the Cr–Cr pairs at 3.83 Å, none at 5.11 Å and all at 5.35 Å", "energy_meV_per_magnetic_atom": -0.1}, {"order": "spins opposed in half of the Cr–Cr pairs at 3.83 Å, half at 5.11 Å and all at 5.35 Å", "energy_meV_per_magnetic_atom": 0.0}, {"order": "parallel spins", "energy_meV_per_magnetic_atom": 0}]}, "structure": {"cell": {"a": 7.798, "b": 7.312, "c": 6.056}, "sites": [["Li", "8e", 0.1605, 0, 0], ["Li", "8g", 0.1476, 0.2733, 0.25], ["Cr", "4c", 0, 0.6603, 0.25], ["O", "8f", 0, 0.2039, 0.505], ["O", "8g", 0.1968, 0.5373, 0.25]], "relaxed_in": "r²SCAN+U (U = 1 eV on Cr)", "starting_structure": "a calculated one from the Materials Project"}, "ground_state": {"method": "r²SCAN+U", "program": "dft", "energy_above_hull_meV_per_atom": 17}, "notes_on_the_results": {"notes": ["By their coarse meshes of k-points, the list's energies can be several meV off.", "The lowest orders that were compared lie within 1 meV per magnetic atom of each other, so in this method the crystal would order only below about 10 K, if at all, unless other pairs of spins couple more strongly.", "The magnetic order is undecided, since the lowest states are too close to rank with confidence. One of them has opposed spins and no net moment, and the values are for another.", "No state is clearly lower than this one, of those found from ten collinear starts. The list's distances and energies, per Cr, are from rougher runs with fewer k-points, on the structure relaxed from parallel spins. With the full k-points, and relaxed only where that promised a gain, the best other state lies 0.3 meV per Cr lower. That is so slight that parallel spins are shown by convention. The gap depends on the order: in r²SCAN+U and on the same k-points, another state, with opposed spins and no net moment, has a gap that is 0.36 eV wider. In the rougher runs, an opposed order at +0.2 meV per Cr has a gap in r²SCAN+U that is 0.47 eV wider than parallel spins'. The list leaves out further states, from 0.0 up.", "The electrons with a U may settle in several states, and this is the lowest that a search found in this cell."]}}